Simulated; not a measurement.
{"formula": "Rb3NpSe4", "space_group": "P2/c", "property": "magnetic ground state among collinear orders", "method": {"name": "r²SCAN+rVV10", "program": "dft", "known_error": "On compounds of Ce, Yb and the actinides in our tests, it told rightly whether a magnet has a net moment or is an antiferromagnet in 29 of 41, and gave moments to 30 of 43 that have no magnetic order."}, "notes": ["The moments are spins alone, and a site's is that within a sphere whose radius is about 0.4 of its atom's shortest bond.", "A label such as Se1 counts that element's sites, in the structure's order.", "The values with spin–orbit coupling rest on a further run, with no atom moved and the spins started along c. All the others leave it out. A small change in an actinide's spin doesn't show that the coupling matters little.", "A partly filled 5f shell has several states in r²SCAN, and a calculation can end in one that is up to 0.1 eV per atom above the lowest, with another gap and another ranking of the magnetic orders.", "The moments on neptunium are the spins alone, without the orbital moment, which opposes the spin and is usually as large or larger. The real moments on neptunium, and their order, may be quite different, or they may vanish.", "r²SCAN puts the filled 5f levels of neptunium too high and the empty ones too low, so the real gap may be much wider than r²SCAN's."], "caution": "Some of these results are doubtful; see the notes after them.", "structure": {"cell": {"a": 8.353, "b": 9.355, "c": 7.5, "beta": 109.37}, "sites": [["Rb", "2e", 0, 0.1079, 0.25], ["Rb", "2e", 0, 0.6098, 0.25], ["Rb", "2f", 0.5, 0.3895, 0.25], ["Np", "2f", 0.5, 0.8843, 0.25], ["Se", "4g", 0.283, 0.3168, 0.5479], ["Se", "4g", 0.3144, 0.1007, 1.0012]], "relaxed_in": "r²SCAN+rVV10", "starting_structure": "a calculated one from the Alexandria database"}, "values": {"magnetic_order": "antiferromagnetic", "kind_of_order_is_decided_in_this_method": true, "net_moment_μB_per_formula_unit": 0.0, "site_moments_μB": {"Np": [2.67, -2.67], "Se1": [0.14, -0.14], "Se2": [0.18, -0.18]}, "with_spin_orbit": {"sizes_of_spin_moments_μB": {"Np": 2.45, "Se": 0.14}}, "without_it_on_the_same_k_points": {"sizes_of_spin_moments_μB": {"Np": 2.67, "Se": 0.16}}}, "ground_state": {"method": "r²SCAN+rVV10", "program": "dft", "energy_above_hull_meV_per_atom": 57}, "notes_on_the_results": {"notes": ["By their coarse meshes of k-points, the list's energies can be several meV off.", "Spins are parallel out to 7.50 Å, and opposed in all of the Np–Np pairs at 8.11 Å and in all at 8.23 Å. The spins form (110) layers 1.4 to 4.6 Å apart, two up and two down.", "This is the lowest state found from 11 collinear starts. The list's distances and energies, per Np, are from rougher runs with fewer k-points, on the structure relaxed from parallel spins. With the full k-points, and relaxed only where that promised a gain, this state lies 1.5 meV per Np below parallel spins. Relaxing this order promised next to no gain, so its structure is the one to which the parallel start relaxed. The list leaves out further states, from +93 up."]}}